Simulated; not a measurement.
{"formula": "SrAuInGa2", "space_group": "Imm2", "property": "plasma frequency and Fermi velocity", "method": {"name": "r²SCAN", "program": "The DFT code and BoltzTraP2 26.3.1", "known_error": "In our tests on 28 metals, its plasma frequencies missed the measured ones by 13% in the median and were mostly too high, most of all in the magnets Fe and FeSn, at 1.7 and 2.6 times the measured."}, "notes": ["BoltzTraP2 interpolated the bands from 306 irreducible k-points. The sums over the Fermi surface are at 300 K, without spin–orbit coupling. The plasma frequency is Drude's, unscreened. All electrons are taken to have one mean free path λ, which isn't calculated. Correlations that make electrons heavier are left out."], "structure": {"cell": {"a": 4.431, "b": 4.436, "c": 11.586}, "sites": [["Sr", "2a", 0, 0, 0], ["Au", "2a", 0, 0, 0.3902], ["In", "2b", 0, 0.5, 0.7485], ["Ga", "2a", 0, 0, 0.6093], ["Ga", "2b", 0, 0.5, 0.2519]], "relaxed_in": "r²SCAN", "starting_structure": "a calculated one from the Alexandria database"}, "values": {"plasma_frequency_eV": 5.69, "rms_fermi_velocity_1e5_m_per_s": 9.31, "resistivity_times_mean_free_path_1e-16_ohm_m2": 14.4, "lowest_plasma_frequency_eV": 5.48, "highest_plasma_frequency_eV": 5.79, "resistivity_times_mean_free_path_along_best_axis_1e-16_ohm_m2": 13.5, "resistivity_times_mean_free_path_along_worst_axis_1e-16_ohm_m2": 16.4}, "ground_state": {"method": "r²SCAN", "program": "dft", "energy_above_hull_meV_per_atom": 15, "magnetic_order": "none"}, "notes_on_the_results": {"notes": ["The plasma frequency is 5.79 eV along a, 5.78 along b and 5.48 along c, with a root mean square of 5.69. On their own k-mesh, these sums have 0.32 states per eV and atom at the Fermi level.", "The resistivity times λ is 13.5 × 10⁻¹⁶ Ω m² along a, 13.6 along b and 16.4 along c, with a harmonic mean of 14.4."]}, "run_times": {"this_property": ["r²SCAN single point with band energies, 3 runs (5 atoms, 392 k-points): from 22 s (bands at 143 k-points) to 46 s (bands at 320 k-points) on 4 vCPUs (AMD EPYC), summing to 99 s.", "BoltzTraP2, band interpolation and Boltzmann transport, 2 runs (5 atoms, 3 bands): 8 s (306 irreducible k-points) and 9 s (143 irreducible k-points) on 4 vCPUs (AMD EPYC).", "Together these used 7.7 vCPU-minutes."]}}